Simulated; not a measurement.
{"formula": "Pb4V2O4(Se2O5)(SeO3)4", "space_group": "Fdd2", "property": "an insulator's optical gap, which is its quasiparticle gap less the exciton's binding", "method": {"name": "G₀W₀ with the Bethe–Salpeter equation, starting from the crystal as relaxed in r²SCAN", "program": "dft", "as_run": ["Optical gap by G₀W₀ and the Bethe–Salpeter equation, in the DFT code, from r²SCAN's states on its structure from r²SCAN. Spin–orbit coupling, phonons and the ions' screening are left out."], "by_quantity": ["optical gap: G₀W₀ and the Bethe–Salpeter equation, for the lowest exciton, which may be dark or indirect"], "in_general": "The lowest singlet exciton's binding energy is taken off G₀W₀'s gap from r²SCAN. Spin–orbit coupling, phonons and the ions' screening are left out. The result missed 45 measured optical gaps above 3 eV by 0.4 eV on average, against HSE06's 0.8. It averaged 0.3 eV too low above 5 eV. Those tests extrapolated the basis, where this calculation takes the DFT code's correction for it, and their errors needn't hold where compact d or f levels form a band edge. The DFT code calculates the quasiparticle levels and solves the equation. Our own scripts extrapolate both in k-points, apply the DFT code's correction for the incomplete basis, subtract the binding from the gap, and use the Wannier–Mott formula for an exciton that is too wide.", "caveats": ["No parameter was fitted to measurement, but r²SCAN is G₀W₀'s usual start here because it came nearest to measured gaps in tests, which may have included this crystal."]}, "notes": ["Optical gap by G₀W₀ and the Bethe–Salpeter equation, in the DFT code, from r²SCAN's states on its structure from r²SCAN. Spin–orbit coupling, phonons and the ions' screening are left out."], "caution": "Some of these results are doubtful; see the notes after them.", "values": {"optical_gap_by_G₀W₀_and_the_Bethe–Salpeter_equation_in_eV": 2.98, "energy_of_the_lowest_direct_exciton_by_G₀W₀_and_the_Bethe–Salpeter_equation_in_eV": 2.98, "excess_of_the_least_direct_gap_over_the_band_gap_by_G₀W₀_before_the_exciton_in_eV": 0, "binding_energy_of_the_exciton_that_the_optical_gap_counts_in_eV": 1.18, "band_gap_by_G₀W₀_before_the_exciton_in_eV": 4.16, "is_found_to_have_a_dark_or_weak_lowest_exciton_with_no_bright_line_within_0.4_eV_(counted_as_no_if_its_brightness_isn't_calculated)": true}, "structure": {"cell": {"a": 12.318, "b": 25.007, "c": 13.1}, "sites": [["Pb", "16b", 0.1047, 0.2106, 0], ["Pb", "16b", 0.1172, 0.1306, 0.7175], ["V", "16b", 0.11, 0.1324, 0.2564], ["Se", "16b", 0.0972, 0.0599, 0.9587], ["Se", "16b", 0.1075, 0.4495, 0.7252], ["Se", "16b", 0.1188, 0.0292, 0.5074], ["O", "8a", 0, 0, 0.4443], ["O", "16b", 0.0146, 0.4268, 0.5337], ["O", "16b", 0.0281, 0.404, 0.7908], ["O", "16b", 0.0458, 0.208, 0.5627], ["O", "16b", 0.046, 0.0582, 0.8387], ["O", "16b", 0.0598, 0.0564, 0.6112], ["O", "16b", 0.0636, 0.1671, 0.1602], ["O", "16b", 0.0692, 0.2251, 0.8038], ["O", "16b", 0.0723, 0.1563, 0.3949], ["O", "16b", 0.0737, 0.3296, 0.4644], ["O", "16b", 0.0858, 0.3698, 0.205]], "relaxed_in": "r²SCAN", "starting_structure": "a measured one from the Crystallography Open Database"}, "notes_on_the_results": {"notes": ["Band gap by G₀W₀: 4.16 eV, direct, at Γ. Other k-points, in another valley or along a flat band, lie so near an edge in energy that whether the gap is direct is too close to tell. Taken at face value, the conduction band is 0.01 eV higher at the zone-boundary point k = (0, 1, 0) than at Γ. In r²SCAN the conduction-band bottom is at a point near k = (0.6, 0, 0), where G₀W₀'s band is too near its own bottom to tell which is lower. Here k is in the reciprocal axes of the conventional cell.", "On r²SCAN's bands, all moved by one shift, the equation binds the lowest singlet exciton by 1.18 eV below the least direct gap, with an electronic permittivity of 3.87 in the random-phase approximation, after numerical corrections to the 1.15 and 1.15 eV that meshes of 3 and 9 k-points give. G₀W₀'s own levels, by a run on a coarse mesh, hardly change that.", "The lowest singlet is dark, with an oscillator strength of only about 0.001 per nm³. It sets the optical gap all the same, since it can still absorb a little, by itself or with a phonon. The first bright line lies about 628 meV above it.", "Optical gap: 2.98 eV, with a numerical error of about 0.25 eV. That error's share from the basis isn't measured for this crystal, but is taken as 40% of G₀W₀'s correction for it, and at least 0.25 eV.", "The compact d levels of V converge very slowly with the basis in GW, so where they form a band edge, the gap rests on the DFT code's correction for that basis, and may be off by a few tenths of an eV. But its accuracy isn't established for V, where the error may be larger. Spin–orbit coupling narrows r²SCAN's gap by 0.03 eV, which isn't included."], "on_the_method": {"caveats": ["The compact d levels of V converge very slowly with the basis in GW, so where they form a band edge, the gap rests on the DFT code's correction for that basis, and may be off by a few tenths of an eV. But its accuracy isn't established for V, where the error may be larger."], "uncertainty_of_the_calculation": {"optical gap": "0.25 eV"}}}, "run_times": {"this_calculation": ["G₀W₀@r²SCAN quasiparticle energies with their ground state, 2 runs (66 atoms, 2,595 bands, 100 eV screening cutoff): 2.1 min (3 k-points) and 3.1 min (2×2×2 k-mesh) on 60 vCPUs (AMD EPYC).", "G₀W₀@r²SCAN quasiparticle energies without the basis correction, with their ground state (66 atoms, 2×2×2 k-mesh, 2,595 bands, 100 eV screening cutoff): 4.0 min on 60 vCPUs (Intel Xeon).", "G₀W₀@r²SCAN quasiparticle energies with the basis correction, with their ground state (66 atoms, 2×2×2 k-mesh, 1,610 bands, 101 eV screening cutoff): 2.0 min on 60 vCPUs (AMD EPYC).", "r²SCAN single point with band energies, 2 runs (66 atoms, 45 k-points): 3.6 min (bands at 6 k-points) and 3.7 min (bands at 53 k-points) on 16 vCPUs (Intel Xeon).", "r²SCAN DFPT permittivity and Born charges with their ground state (66 atoms, 32 k-points, 32-point k-mesh for the field's response in a reduced basis): 35 min on 32 vCPUs (Intel Xeon).", "BSE@r²SCAN singlet and triplet excitons with their ground state and RPA screening, 4 runs (66 atoms): from 6.1 min (3 k-points, 92 valence and 12 conduction bands, 810 empty bands in the screening, 50 eV screening cutoff) to 35 min (3 k-points, 134 valence and 47 conduction bands, 2,644 empty bands in the screening, 110 eV screening cutoff) on 16 vCPUs (Intel Xeon), summing to 66 min.", "BSE@G₀W₀@r²SCAN singlet exciton with its quasiparticle energies and ground state (66 atoms, 3 k-points, 92 valence and 12 conduction bands, 2,291 empty bands in the screening, 100 eV screening cutoff): 55 min on 16 vCPUs (Intel Xeon).", "r²SCAN+SOC single point with band energies (66 atoms, 9 k-points, with a search for the band edges over many further k-points): 2.6 min on 16 vCPUs (AMD EPYC).", "Together these used 65 vCPU-hours."]}}